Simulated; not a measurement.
{"formula": "K2HgF4", "space_group": "Fdd2", "property": "band gap", "method": {"name": "HSE06, without phonons or spin–orbit coupling, but for the values that name the coupling", "program": "dft"}, "notes": ["HSE06's band edges were sought on its k-mesh, at points where the ground state's bands lie at or near their edges, and where its own levels pointed to a narrower gap. So a place that symmetry doesn't fix is usually taken from those bands, and is only rough.", "The change that spin–orbit coupling makes to the gap is from HSE06 made self-consistent with it.", "Coordinates of k are in the reciprocal axes of the conventional cell."], "caution": "The crystal's structure or ground state is in some doubt; see the notes after the results.", "structure": {"cell": {"a": 10.387, "b": 10.646, "c": 8.024}, "sites": [["K", "16b", 0.075, 0.188, 0], ["Hg", "8a", 0, 0, 0.3405], ["F", "16b", 0.1256, 0.4406, 0.5853], ["F", "16b", 0.0762, 0.15, 0.676]], "relaxed_in": "r²SCAN", "starting_structure": "a calculated one from the Alexandria database"}, "values": {"band_gap_eV": 4.36, "gap_type": "indirect", "valence_top_at": "near k = (0.88, 0, 0)", "conduction_bottom_at": "Γ", "least_direct_gap_eV": 4.6, "least_direct_gap_at": "Γ", "band_gap_with_spin_orbit_eV": 4.25, "least_direct_gap_with_spin_orbit_eV": 4.51}, "ground_state": {"method": "r²SCAN", "program": "dft", "energy_above_hull_meV_per_atom": 27, "band_gap_eV": 3.06, "band_gap_with_spin_orbit_eV": 2.94, "magnetic_order": "none"}, "notes_on_the_results": {"notes": ["The remaining notes are on the crystal's structure and ground state.", "The crystal's relaxation moved far from the starting structure.", "The crystal lies 27 meV per atom above another structure of this formula, one built by analogy with a form of K₂HgCl₄, in space group Pbam."], "on_the_method": {"known_error": "In our tests on ten ionic halides to which it gave 4 to 6 eV, HSE06 was 1.1 to 2.6 eV narrower than the measured band gap."}}, "run_times": {"this_property": ["HSE06 single point with band energies, 2 runs (14 atoms): 15 s (16 k-points, bands at 2 k-points) and 30 s (3×3×3 k-mesh, bands at 5 k-points) on 16 vCPUs (Intel Xeon).", "HSE06+SOC single point with band energies (14 atoms, 16 k-points, bands at 2 k-points): 3.2 min on 16 vCPUs (Intel Xeon).", "Together these used 63 vCPU-minutes."]}}